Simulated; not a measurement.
{"formula": "C14H11N3S2", "space_group": "P-1", "property": "orbital make-up of the electronic states", "method": {"name": "r²SCAN+rVV10, with Löwdin's projections of the states", "program": "our DFT code", "known_error": "In our tests on 61 crystals, our DFT code and VASP agreed within 0.05 eV on a centre and 1 point on a share nine times in ten, but another choice of orbitals often changes a share by 10 to 60% of itself, and typically moves a centre by 0.1 eV, or by 0.3 for an early metal's d and 0.7 for a metal's p."}, "notes": ["Our DFT code projects the states on free atoms' orbitals, made orthogonal by Löwdin's method, and our own script averages over energy, so counts and shares are approximate.", "A shell's centre is the mean energy of the middle 80% of its filled states, over all its element's atoms, and its marks are the means around their 10% and 90% points. Its count includes its share of the bonds, so a formally empty shell has one too.", "Energies are from the valence-band top, and states are counted down to −12 eV. A shell may have gaps between its marks, so its centre is a mean and needn't be a level. Weight in a distant band can pull a mark far out, and the centre too.", "The shares of the highest filled and the lowest empty state are means over any states that are degenerate with them. Those within 0.3 eV can differ, since a flatter band nearby can outweigh that state.", "The rest of the states lies in shells that aren't named, such as most elements' outer s, or in no orbital, as between the atoms."], "caution": "Some of these results are doubtful; see the notes after them.", "values": {"filled_shells": {"C 2p": {"electrons_per_atom": 2.6, "centre_eV": -5.55, "lower_mark_eV": -9.4, "upper_mark_eV": -2.0}, "H 1s": {"electrons_per_atom": 0.6, "centre_eV": -6.25, "lower_mark_eV": -9.5, "upper_mark_eV": -4.0}, "N 2p": {"electrons_per_atom": 3.3, "centre_eV": -4.87, "lower_mark_eV": -10.0, "upper_mark_eV": -1.3}, "S 3p": {"electrons_per_atom": 4.1, "centre_eV": -2.36, "lower_mark_eV": -6.0, "upper_mark_eV": -0.3}}, "shares_within_0.3_eV_of_the_valence_band_top_percent": {"S 3p": 49, "C 2p": 39, "N 2p": 8, "H 1s": 2, "the rest": 1}, "shares_within_0.3_eV_of_the_conduction_band_bottom_percent": {"C 2p": 63, "N 2p": 22, "S 3p": 13, "the rest": 2}, "shares_of_the_highest_filled_state_percent": {"S 3p": 48, "C 2p": 39, "N 2p": 9, "H 1s": 2, "the rest": 1}, "shares_of_the_lowest_empty_state_percent": {"C 2p": 63, "N 2p": 21, "S 3p": 12, "the rest": 3}}, "structure": {"cell": {"a": 7.268, "b": 7.988, "c": 12.041, "alpha": 73.89, "beta": 79.1, "gamma": 64}, "sites": [["C", "2i", 0.0833, 0.3358, 0.307], ["C", "2i", 0.0909, 0.154, 0.335], ["C", "2i", 0.1248, 0.4192, 0.192], ["C", "2i", 0.1585, 0.8654, 0.2564], ["C", "2i", 0.1716, 0.3186, 0.1059], ["C", "2i", 0.176, 0.137, 0.1377], ["C", "2i", 0.2177, 0.991, 0.0741], ["C", "2i", 0.3074, 0.9068, 0.8902], ["C", "2i", 0.3222, 0.7182, 0.9211], ["C", "2i", 0.3466, 0.9863, 0.7713], ["C", "2i", 0.3737, 0.612, 0.8377], ["C", "2i", 0.3866, 0.2657, 0.5855], ["C", "2i", 0.3934, 0.8787, 0.6884], ["C", "2i", 0.4077, 0.6928, 0.7215], ["H", "2i", 0.0472, 0.414, 0.3742], ["H", "2i", 0.0612, 0.0794, 0.4215], ["H", "2i", 0.1206, 0.5619, 0.1721], ["H", "2i", 0.2045, 0.3761, 0.0156], ["H", "2i", 0.2755, 0.2532, 0.5423], ["H", "2i", 0.2958, 0.658, 1.0117], ["H", "2i", 0.3708, 0.4131, 0.5604], ["H", "2i", 0.3914, 0.4649, 0.8619], ["H", "2i", 0.4218, 0.9385, 0.598], ["H", "2i", 0.4503, 0.6085, 0.6566], ["H", "2i", 0.4562, 0.8257, 0.4399], ["N", "2i", 0.1379, 0.0603, 0.2496], ["N", "2i", 0.202, 0.8332, 0.1509], ["N", "2i", 0.2613, 0.0266, 0.9631], ["S", "2i", 0.1302, 0.7283, 0.3843], ["S", "2i", 0.3333, 0.218, 0.7402]], "relaxed_in": "r²SCAN+rVV10", "starting_structure": "a measured one from the Crystallography Open Database"}, "ground_state": {"method": "r²SCAN+rVV10", "program": "our DFT code", "energy_above_hull_meV_per_atom": 234, "magnetic_order": "none"}, "notes_on_the_results": {"notes": ["What a shell has below the lowest energy that is counted, as in the 2s bands of N, O and F, is left out, so its count can be short. That limit may run through a band here, so the marks and centres of N 2p may depend on it.", "The remaining notes are on the crystal's structure and ground state.", "In our tests on crystals of molecules, so narrow a gap in r²SCAN+rVV10 was typically 25 to 40% narrower than HSE06's, which may itself be too narrow."]}, "run_times": {"this_property": ["Our DFT code, r²SCAN+rVV10 single point with density of states (60 atoms, 48 k-points, 360-point k-mesh for the density of states): 1.8 min on 16 vCPUs (AMD EPYC)."]}}